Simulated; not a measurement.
{"material": "Pm-3n W(111) on P6₃/mmc Co(0001)", "family": "joints between two conductors", "design": {"substrate": "Co", "film": "W Pm-3n", "fit": 1}, "method": "One abrupt interface between two stoichiometric slabs in vacuum, at 0 K, with the film strained to the substrate. Indices are on the axes of each space group's standard setting. Each crystal was relaxed beforehand in r²SCAN+rVV10 in VASP. The learned potential PET-MAD ranked its faces and endings, and with D3 chose the arrangement, and but for magnetic metals and some other magnets set the film's thinning and inner displacements and each slab's far face, which DFT holds as they are. r²SCAN+rVV10 in our DFT code (PAW, 480 eV, dipole correction) relaxed up to 6 Å on each side of the interface, and the same atoms of each slab alone, for up to three pairs of endings. The values are those of the pair with the highest work of separation less the cost of its two cuts, which is the potential's less what the bare slabs gain in DFT.", "check_against_measurements": {"summary": "The works were compared with published values for 30 pairs. The 6 pairs of solid elements, whose values rest on estimated surface energies, were 0.27 J/m² off (root mean square), but the 24 of a metal on a carbide, nitride or boride, mostly measured as liquid drops and then raised by 28% (the median by which the solid metals' calculated surface energies exceed their liquids' measured surface tensions), were 1.3 J/m² too high on average, and their differences hardly beat predicting none (1.15 against 1.26 J/m²). The work functions of 41 faces, nearly all of elements, were 0.31 eV off, and 0.11 eV too low on average. Works between other compounds, and the distance, are unchecked. About a fifth of the library was added after this comparison: most of its magnets, ordered alloys and semimetals, every crystal of over 24 atoms, and those with Pr, Nd or a noble gas.", "properties": {"work of separation": {"bar": "missed, with an error in a change of 1.18 J/m², against a bar of 0.45 and 1.44 for predicting no change", "least_change_taken_as_resolved": "1.45 J/m²"}, "contact potential": {"bar": "missed, with an error in a change of 0.41 eV, against a bar of 0.30 and 0.82 for predicting no change", "least_change_taken_as_resolved": "0.45 eV"}}}, "warnings": ["Nothing tests how far the two crystals would react in time, or whether this interface could be grown. Other faces, endings or oxygen contents can give very different values."], "substrate": {"formula": "Co", "space_group": "P6_3/mmc", "lattice_lengths_A": [2.466, 2.466, 4.003], "face": "(0001)", "cells_in_the_ending": 1, "outer_planes_before_relaxing": "Co, Co at 2.0 Å", "bare_work_function_eV": 5.08}, "film": {"formula": "W", "space_group": "Pm-3n", "lattice_lengths_A": [5.037, 5.037, 5.037], "face": "(111)", "cells_in_the_ending": 1, "outer_planes_before_relaxing": "W₃, W at 0.7 Å, W₃ at 1.5 Å, W at 2.2 Å", "note": "The lattice lengths are the unstrained crystal's, and the bare levels the strained film's.", "bare_work_function_eV": 4.41}, "fit": "1 cell of W(111) on 9 of Co(0001), with [1-10] along [11-20], in 47.4 Å² and 86 atoms; the film is strained by +3.9% and +3.9% in the plane and −3.4% along its normal", "values": {"work_of_separation_J_per_m2": 4.8, "shortest_distance_across_A": 2.37, "contact_potential_eV": -0.68}, "standard_errors": {"work_of_separation_J_per_m2": 0.14, "contact_potential_eV": 0.09, "shortest_distance_across_A": 0.01}, "definitions": {"work_of_separation_J_per_m2": "The energy to part the interface into two relaxed slabs, with the film still strained.", "shortest_distance_across_A": "The shortest distance between an atom of the substrate and one of the film.", "contact_potential_eV": "The film's work function less the substrate's, on the bare faces that join.", "standard_errors": "Rough allowances for tied endings, a field in a slab, charge in r²SCAN's bands or a semimetal's gap on the k-mesh. They aren't statistical, and leave out the method's own error."}, "search": ["the learned potential PET-MAD, with D3's dispersion, relaxed 32 placings of 2 pairs of endings, and has a work of separation of 5.35 J/m² for this one", "Co ends, before relaxing and in one cell of its face, in Co, Co at 2.0 Å", "W ends, before relaxing and in one cell of its face, in W₃, W at 0.7 Å, W₃ at 1.5 Å, W at 2.2 Å", "the potential has no spin, and was given Ni in place of Co", "in the search, ferromagnetic Co kept its bulk's structure throughout"], "other_endings": ["in the same DFT with W ending in W, W₃ at 0.7 Å, W at 1.5 Å, W₃ at 2.2 Å, which ranks 0.29 J/m² behind: contact potential −0.87 eV and work of separation 4.51 J/m², with a bare work function of 4.22 eV for W and W–Co nearest across (its joined cell's furthest atom, of W, moved 0.45 Å)", "another pair of endings ties with the first, in this ranking or in the potential's alone, so its values could have come first"], "bonding": "shortest distance across 2.37 Å (W–Co, the film's atom first); contacts within 1.17 times their covalent radii and 0.7 Å of both atoms' shortest: W–Co 40.1 per nm² at 2.37–3.25 Å", "structure": {"cell_A": [[7.399, 0.0, 0.0], [-3.699, 6.408, 0.0], [0.0, 0.0, 35.84]], "symbols": "Co Co Co Co Co Co Co Co Co Co Co Co Co Co Co Co Co Co Co Co Co Co Co Co Co Co Co Co Co Co Co Co Co Co Co Co Co Co Co Co Co Co Co Co Co Co Co Co Co Co Co Co Co Co W W W W W W W W W W W W W W W W W W W W W W W W W W W W W W W W", "substrate_atoms": 54, "positions_from_the_learned_potential_A": [[-0.0, 1.42, 6.94], [1.23, 0.71, 8.94], [-0.0, 1.42, 10.94], [1.23, 0.71, 12.94], [-0.0, 1.42, 14.94], [1.23, 0.71, 16.94], [-1.23, 3.56, 6.94], [-0.0, 2.85, 8.94], [-1.23, 3.56, 10.94], [-0.0, 2.85, 12.94], [-1.23, 3.56, 14.94], [-0.0, 2.85, 16.94], [-2.47, 5.7, 6.94], [-1.23, 4.98, 8.94], [-2.47, 5.7, 10.94], [-1.23, 4.98, 12.94], [-2.47, 5.7, 14.94], [-1.23, 4.98, 16.94], [2.47, 1.42, 6.94], [3.7, 0.71, 8.94], [2.47, 1.42, 10.94], [3.7, 0.71, 12.94], [2.47, 1.42, 14.94], [3.7, 0.71, 16.94], [1.23, 3.56, 6.94], [2.47, 2.85, 8.94], [1.23, 3.56, 10.94], [2.47, 2.85, 12.94], [1.23, 3.56, 14.94], [2.47, 2.85, 16.94], [-0.0, 5.7, 6.94], [1.23, 4.98, 8.94], [-0.0, 5.7, 10.94], [1.23, 4.98, 12.94], [-0.0, 5.7, 14.94], [1.23, 4.98, 16.94], [4.93, 1.42, 6.94], [6.17, 0.71, 8.94], [4.93, 1.42, 10.94], [6.17, 0.71, 12.94], [4.93, 1.42, 14.94], [6.17, 0.71, 16.94], [3.7, 3.56, 6.94], [4.93, 2.85, 8.94], [3.7, 3.56, 10.94], [4.93, 2.85, 12.94], [3.7, 3.56, 14.94], [4.93, 2.85, 16.94], [2.47, 5.7, 6.94], [3.7, 4.98, 8.94], [2.47, 5.7, 10.94], [3.7, 4.98, 12.94], [2.47, 5.7, 14.94], [3.7, 4.98, 16.94], [3.76, 1.96, 28.9], [-1.01, 5.55, 28.23], [-0.66, 2.44, 28.24], [1.86, 4.28, 28.24], [3.75, 6.23, 27.74], [4.61, 0.37, 27.1], [4.71, 3.48, 27.11], [1.96, 2.02, 27.1], [0.06, 4.09, 26.35], [6.54, 1.37, 25.66], [2.87, 4.66, 25.67], [-1.84, 6.25, 25.67], [3.76, 1.96, 24.96], [0.97, 2.51, 24.25], [0.97, 5.67, 24.25], [-1.77, 4.1, 24.25], [3.76, 6.24, 23.55], [2.83, 3.55, 22.85], [2.85, 0.37, 22.85], [5.6, 1.96, 22.85], [0.06, 4.09, 22.05], [4.66, 4.72, 21.46], [0.93, 1.39, 21.44], [1.99, 6.19, 21.44], [3.78, 1.97, 20.87], [-0.84, 5.66, 20.03], [-0.86, 2.55, 20.0], [1.86, 4.08, 19.97], [-3.63, 6.31, 19.11], [4.86, 0.49, 18.94], [4.42, 3.73, 18.96], [2.08, 1.68, 18.92]], "relaxed_positions_A": [[0.0, 1.42, 6.94], [1.23, 0.71, 8.94], [0.0, 1.42, 10.94], [1.23, 0.72, 12.91], [-0.05, 1.52, 14.91], [1.16, 0.83, 16.77], [-1.23, 3.56, 6.94], [0.0, 2.85, 8.94], [-1.23, 3.56, 10.94], [0.01, 2.86, 12.9], [-1.19, 3.65, 14.99], [-0.02, 2.93, 17.53], [-2.47, 5.7, 6.94], [-1.23, 4.98, 8.94], [-2.47, 5.7, 10.94], [-1.23, 4.99, 12.89], [-2.43, 5.72, 14.95], [-1.25, 5.17, 17.45], [2.47, 1.42, 6.94], [3.7, 0.71, 8.94], [2.47, 1.42, 10.94], [3.69, 0.7, 12.91], [2.44, 1.49, 14.88], [3.65, 0.84, 16.78], [1.23, 3.56, 6.94], [2.47, 2.85, 8.94], [1.23, 3.56, 10.94], [2.46, 2.88, 12.91], [1.2, 3.58, 15.06], [2.52, 3.0, 16.94], [0.0, 5.7, 6.94], [1.23, 4.98, 8.94], [0.0, 5.7, 10.94], [1.23, 4.99, 12.94], [-0.01, 5.7, 15.03], [1.23, 5.0, 17.14], [4.93, 1.42, 6.94], [6.17, 0.71, 8.94], [4.93, 1.42, 10.94], [6.18, 0.71, 12.88], [4.93, 1.41, 14.85], [6.21, 0.76, 16.9], [3.7, 3.56, 6.94], [4.93, 2.85, 8.94], [3.7, 3.56, 10.94], [4.95, 2.86, 12.93], [3.71, 3.58, 14.9], [5.05, 2.8, 16.76], [2.47, 5.7, 6.94], [3.7, 4.98, 8.94], [2.47, 5.7, 10.94], [3.7, 5.0, 12.91], [2.44, 5.7, 14.97], [3.75, 5.03, 16.84], [3.75, 1.88, 28.9], [-1.02, 5.48, 28.22], [-0.67, 2.36, 28.23], [1.86, 4.21, 28.23], [3.75, 6.15, 27.73], [4.6, 0.29, 27.1], [4.7, 3.4, 27.1], [1.96, 1.94, 27.09], [0.06, 4.02, 26.34], [6.53, 1.3, 25.66], [2.87, 4.58, 25.66], [-1.84, 6.17, 25.66], [3.75, 1.88, 24.95], [0.96, 2.43, 24.25], [0.97, 5.59, 24.25], [-1.77, 4.02, 24.25], [3.75, 6.16, 23.55], [2.8, 3.49, 22.85], [2.84, 0.27, 22.86], [5.62, 1.89, 22.85], [0.06, 4.01, 22.08], [4.65, 4.61, 21.47], [0.95, 1.31, 21.45], [1.96, 6.13, 21.44], [3.77, 1.89, 20.87], [-0.85, 5.58, 20.09], [-0.86, 2.43, 20.02], [1.88, 3.99, 19.94], [-3.64, 6.2, 19.16], [4.78, 0.42, 18.9], [4.45, 3.6, 18.9], [2.11, 1.55, 18.86]], "largest_force_eV_per_A": 0.057}, "run_times": ["structure search with the learned potential PET-MAD and D3 (86 atoms): 143 s on 16 vCPUs (AMD EPYC).", "r²SCAN+rVV10 relaxation of a slab in our DFT code, 5 runs (32 to 86 atoms): 89 to 2,217 s each on 16 vCPUs (AMD EPYC, Intel Xeon).", "r²SCAN+rVV10 single point of a slab in our DFT code, 2 runs (86 atoms): 331 to 450 s each on 60 vCPUs (Intel Xeon).", "r²SCAN+rVV10 single point of a slab in our DFT code, 3 runs (32 to 54 atoms): 49 to 423 s each on 16 vCPUs (AMD EPYC, Intel Xeon)."]}